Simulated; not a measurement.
{"formula": "Sc3Te2S2", "space_group": "C2/m", "property": "optical response and colour of a metal", "method": {"name": "r²SCAN", "program": "dft", "known_error": "In our tests on 21 metals, its reflectance near 633 nm missed the measured one by 4 percentage points in the median, but by 19 to 28 in copper, TiN and AuAl₂, and in an earlier test by 38 in VN."}, "notes": ["The spectrum is that of independent particles, without local fields or spin–orbit coupling. The free electrons' damping isn't calculated, but taken as 0.1 eV. The transitions between bands are smeared by 0.1 eV, and their lifetimes, which would smooth peaks and dips, are left out.", "A reflectance is a flat surface's at normal incidence, and the colour is that of its mirror reflection in daylight. They and ε are means over polarisations. The film is free-standing and has that mean ε, and the sunlight is AM1.5G. The sphere is far smaller than the wavelength, and a value for a range is a mean over photon energy.", "The lowest plasmon is taken as the first energy at which ε₁ rises through zero with an ε₂ under 2, or under 5 if that zero is sharp. The strongest peak of energy loss can lie far higher."], "values": {"unscreened_plasma_energy_of_free_electrons_eV": 2.77, "least_unscreened_plasma_energy_over_polarisations_eV": 2.16, "polarisation_of_plasmon_and_onset": "in the direction in which the crystal conducts best", "lowest_plasmon_eV": 1.1, "interband_onset_eV": null, "width_of_clear_window_above_plasmon_eV": 0.07, "reflectance_percent": {"450 nm": 31, "550 nm": 31, "633 nm": 30, "650 nm": 30}, "permittivity_at_633_nm": {"ε1": 8.7, "ε2": 6.3}, "interband_ε2": {"0.5 eV": 11, "0.75 eV": 5.0, "1 eV": 3.8, "1.25 eV": 4.2, "1.5 eV": 3.3, "2 eV": 6.4, "3 eV": 7.9, "5 eV": 6.8}, "colour_CIELAB": {"L*": 62, "a*": -1, "b*": -1, "C*": 1}, "sunlight_absorbed_by_an_opaque_piece_percent": 67, "daylight_through_a_10_nm_film_percent": 48, "width_of_hyperbolic_range_eV": 0.1, "absorption_of_a_small_sphere_in_water_um2_per_um3": {"400 to 700 nm": 11, "700 to 1350 nm": 8.2}, "mean_interband_ε2_from_800_to_2500_nm": 5.1}, "structure": {"cell": {"a": 12.668, "b": 3.81, "c": 6.984, "beta": 98.27}, "sites": [["Sc", "2a", 0, 0, 0], ["Sc", "4i", 0.2413, 0, 0.7691], ["Te", "4i", 0.1199, 0, 0.3792], ["S", "4i", 0.3714, 0, 0.0984]], "relaxed_in": "r²SCAN", "starting_structure": "a calculated one from the Alexandria database"}, "ground_state": {"method": "r²SCAN", "program": "dft", "energy_above_hull_meV_per_atom": 51, "magnetic_order": "none"}, "notes_on_the_results": {"notes": ["The free electrons' plasma energy is 2.77 eV (3.5 along b, 2.4 nearly perpendicular to the ab plane and 2.2 at 6° from a). The plasmon is given for light polarised in the direction in which the crystal conducts best. With the transitions between bands, the lowest plasmon lies at 1.10 eV, where that polarisation's ε₁ rises through zero and ε₂, with the free electrons' part, is 1.8.", "Up to 8 eV, the mean ε₂ of the transitions between bands has a local peak of 7.9 at 3.9 eV. For light polarised in the direction in which the crystal conducts best, the ε₂ of the transitions between bands is already over 1 at 0.3 eV, the lowest energy that is looked at, so no onset is given. But it falls under 1 higher up. Counting only energies below 5 eV, it stays there longest from 0.80 eV, and that stretch ends at 1.17 eV. It stays under 1 from the plasmon up to 1.17 eV, which is a clear window of 0.07 eV, less than the transitions are smeared by.", "At 633 nm, depending on the polarisation, the reflectance runs from 27 to 36%, a contrast of 10 points by the unrounded values.", "Between 0.5 and 5 eV, a small sphere of it in water absorbs with its most prominent peak at 0.97 eV, where its cross-section for each volume is 21 μm² per μm³ and ε is −3.5 + 2.1i for the polarisation that absorbs most. By 5 eV that cross-section has risen further, to 45. The sphere's plasmon needs ε₁ near −3.5 and a small ε₂.", "From 0.92 eV to 1.02 eV the crystal is hyperbolic: ε₁ is negative for one polarisation and positive for another, and in both larger in size than ε₂. The loss matters least at 1.00 eV, where ε is −2.6 + 2.0i along b and 7.4 + 6.8i at 11° from c. Its lower end is set by the positive ε₁, and just beyond it ε is 6.0 + 6.1i at 11° from c. Its upper end is set by the negative ε₁, and just beyond it ε is −1.8 + 1.9i along b."]}, "run_times": {"this_property": ["r²SCAN single point with independent-particle optics (7 atoms, 432 k-points, 62 empty bands): 39 min on 4 vCPUs (AMD EPYC)."]}}